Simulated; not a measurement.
{"formula": "Y2Zr2S7", "space_group": "Imm2", "property": "relaxed structure and formation energy", "method": {"name": "r²SCAN", "program": "dft", "known_error": "On compounds other than oxides and halides in our tests, it missed measured formation enthalpies by 0.06 eV per atom and volumes by 1.6% on average. Its competing phases and elements may have used any of our builds. Put on one zero, their energies agreed within 0.13 meV per atom in nine of ten, but about one magnetic run in fifty ended in another state."}, "notes": ["A learned potential took the relaxation's first steps, and DFT finished it. No distortion of lower symmetry was looked for, except any that an order of spins or orbitals brings, so the crystal may be unstable against one.", "The hull is built from a list of measured and predicted phases of these elements, in the same method. Most of those were relaxed by a learned potential and then loosely by DFT, which in a few left the potential's cell as it was.", "In our tests the cohesive energies of 22 transition metals missed by 0.4 eV per atom on average, and a compound carries its elements' errors in proportion.", "A label such as Zr1 counts that element's sites, in the structure's order.", "The formation energy is relative to hcp Y (ferromagnetic in r²SCAN, unlike the real metal; the moments lower that metal by about 40 meV per Y atom), ω-Zr (lower in r²SCAN than its usual form) and orthorhombic S₈.", "Our list of phases has no other structure of this formula, so none was compared."], "caution": "Some of these results are doubtful; see the notes after them.", "structure": {"cell": {"a": 3.802, "b": 13.736, "c": 8.365}, "sites": [["Y", "4d", 0, 0.2325, 0], ["Zr", "2a", 0, 0, 0.2576], ["Zr", "2b", 0, 0.5, 0.204], ["S", "2a", 0, 0, 0.926], ["S", "4d", 0, 0.1035, 0.5236], ["S", "4d", 0, 0.319, 0.2962], ["S", "4d", 0, 0.3725, 0.7082]], "relaxed_in": "r²SCAN", "before_relaxation": {"source": "a calculated one from the Alexandria database", "space_group": "Imm2", "cell": {"a": 3.803, "b": 13.778, "c": 8.389}, "sites": [["Y", "4d", 0, 0.2314, 0], ["Zr", "2a", 0, 0, 0.2556], ["Zr", "2b", 0, 0.5, 0.2004], ["S", "2a", 0, 0, 0.9259], ["S", "4d", 0, 0.1034, 0.5226], ["S", "4d", 0, 0.3193, 0.2949], ["S", "4d", 0, 0.3714, 0.7085]]}}, "values": {"formation_energy_eV_per_atom": -1.989, "energy_above_hull_meV_per_atom": 85, "cohesive_energy_eV_per_atom": 5.65, "band_gap_eV": 0.16, "gap_is_direct": false, "least_direct_gap_eV": 0.29, "density_g_per_cm3": 4.44, "volume_Å3_per_atom": 19.86, "magnetic_order": "none", "dimensions_of_bonding": 3, "is_polar": true, "nearest_neighbours_Å": {"Zr–S": 2.6, "Y–S": 2.65}, "neighbours": {"Y": "9 S at 2.65 to 3.25 Å", "Zr1": "7 S (4 at 2.62, 2 at 2.64 and 1 at 2.77 Å)", "Zr2": "8 S (2 at 2.60, 2 at 2.66 and 4 at 2.81 Å)", "S1": "3 Zr (2 at 2.66 and 1 at 2.77 Å) and 2 Y at 3.25 Å", "S2": "3 Zr (1 at 2.64 and 2 at 2.81 Å), 1 S at 2.84 Å and 2 Y at 2.95 Å", "S3": "1 Zr at 2.60 Å and 3 Y (2 at 2.65 and 1 at 2.75 Å)", "S4": "2 Zr at 2.62 Å (93° apart) and 3 Y (2 at 2.95 and 1 at 3.11 Å)"}, "shortest_distances_of_other_pairs_Å": {"Y–Y": 3.8, "Zr–Zr": 3.8, "Y–Zr": 3.85}, "lowest_mixture_of_other_formulas": [{"formula": "Y2ZrS5", "space_group": "Pnma", "share_of_atoms": 0.727, "formation_energy_eV_per_atom": -2.18, "structure_is_from": "the Materials Project"}, {"formula": "ZrS2", "space_group": "P-3m1", "share_of_atoms": 0.273, "formation_energy_eV_per_atom": -1.793, "structure_is_from": "the Materials Project"}], "energy_above_that_mixture_meV_per_atom": 85}, "notes_on_the_results": {"notes": ["With a gap as narrow as this crystal's, r²SCAN can put the wrong valley lowest, as it does in Ge.", "In a separate calculation of its elastic constants at 0 K, a strain lowered the structure's energy, so it came out mechanically unstable. These values are for it undistorted.", "Through its 9 S, Y shares faces with 2 Y and 2 Zr, edges with 4 Y and 4 Zr, and corners with 1 Y and 4 Zr. Through its 7 S, Zr1 shares faces with 2 Y, edges with 4 Y and 4 Zr, and corners with 4 Y and 2 Zr. Through its 8 S, Zr2 shares faces with 2 Y and 2 Zr, edges with 4 Y and 2 Zr, and corners with 4 Y and 2 Zr.", "No moments survive from a start with parallel spins.", "The band gap is indirect, from Γ to the zone-boundary point k = (0, 1, 0). The least direct gap lies at Γ. Here k is in the reciprocal axes of the conventional cell.", "In r²SCAN, a gap as narrow as this crystal's is often half the real one, or less."]}, "run_times": {"relaxation_and_ground_state": ["The learned potential PET-MAD, first guess at the structure, which DFT may not use (11 atoms): 16 s on 4 vCPUs (AMD EPYC).", "r²SCAN single point, 5 runs (11 atoms): from 6 s (81 k-points, light settings) to 22 s (320 k-points) on 4 vCPUs (AMD EPYC), summing to 63 s.", "r²SCAN relaxation (11 atoms, 216 k-points, 5 steps): 15 s on 16 vCPUs (AMD EPYC).", "r²SCAN single point with band energies (11 atoms, 128 k-points, bands at 116 k-points): 15 s on 16 vCPUs (AMD EPYC).", "r²SCAN single point with band energies (11 atoms, 128 k-points, bands at 8 k-points): 8 s on 4 vCPUs (AMD EPYC).", "Together these used 14 vCPU-minutes."]}}